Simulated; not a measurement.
{"formula": "La3RhAl", "space_group": "C2/m", "property": "orbital make-up of the electronic states", "method": {"name": "r²SCAN, with Löwdin's projections of the states", "program": "our DFT code", "known_error": "In our tests on 61 crystals, our DFT code and VASP agreed within 0.05 eV on a centre and 1 point on a share nine times in ten, but another choice of orbitals often changes a share by 10 to 60% of itself, and typically moves a centre by 0.1 eV, or by 0.3 for an early metal's d and 0.7 for a metal's p."}, "notes": ["Our DFT code projects the states on free atoms' orbitals, made orthogonal by Löwdin's method, and our own script averages over energy, so counts and shares are approximate.", "A shell's centre is the mean energy of the middle 80% of its filled states, over all its element's atoms, and its marks are the means around their 10% and 90% points. Its count includes its share of the bonds, so a formally empty shell has one too.", "Energies are from the Fermi level, and states are counted down to −12 eV, or −17 for La 5d and Al 3p. A shell may have gaps between its marks, so its centre is a mean and needn't be a level. Weight in a distant band can pull a mark far out, and the centre too.", "Densities of states are of both spins, and are converged to about 5%, except beside narrow peaks and in dips. Those at the Fermi level are averaged over about 0.1 eV, so beside a steep edge they take in its tail.", "The rest of the states lies in shells that aren't named, such as most elements' outer s, or in no orbital, as between the atoms. Most metals' empty p shells aren't projected on, so their neighbours' counts and shares take in part of that weight.", "The d shell of La is wide enough to take in part of the neighbours' states, so its weight in the filled states and at the Fermi level can be too high.", "The f shell of La is empty in the free atom, so its count is mixed in from other states, and its weight in the filled states and at the Fermi level depends much on the projection."], "values": {"filled_shells": {"La 5d": {"electrons_per_atom": 2.2, "centre_eV": -1.7, "lower_mark_eV": -3.7, "upper_mark_eV": -0.3}, "La 4f": {"electrons_per_atom": 0.2, "centre_eV": -1.54, "lower_mark_eV": -3.2, "upper_mark_eV": -0.2}, "Rh 4d": {"electrons_per_atom": 8.3, "centre_eV": -2.75, "lower_mark_eV": -3.4, "upper_mark_eV": -1.8}, "Al 3p": {"electrons_per_atom": 2.1, "centre_eV": -1.62, "lower_mark_eV": -3.8, "upper_mark_eV": -0.6}}, "states_at_the_fermi_level_per_eV_per_atom": 0.77, "mean_states_per_eV_per_atom_in_ranges_from_the_fermi_level": {"−1.5 to 0 eV": 0.76, "−0.3 to 0 eV": 0.81, "0 to 0.3 eV": 0.81, "0 to 1.5 eV": 1.09}, "shares_at_the_fermi_level_percent": {"La 5d": 62, "Al 3p": 10, "La 4f": 8, "Rh 4d": 5, "the rest": 15}, "states_at_the_fermi_level_per_eV_per_atom_of_its_element": {"La 5d": 0.8, "La 4f": 0.098, "Rh 4d": 0.2, "Al 3p": 0.38}}, "structure": {"cell": {"a": 11.761, "b": 5.516, "c": 9.553, "beta": 111.39}, "sites": [["La", "4i", 0.1248, 0, 0.4189], ["La", "4i", 0.3502, 0, 0.8633], ["La", "4i", 0.3726, 0, 0.2337], ["Rh", "4i", 0.3943, 0, 0.5585], ["Al", "4i", 0.0865, 0, 0.941]], "relaxed_in": "r²SCAN", "starting_structure": "a calculated one from the Alexandria database"}, "ground_state": {"method": "r²SCAN", "program": "our DFT code", "energy_above_hull_meV_per_atom": 69, "magnetic_order": "none"}, "notes_on_the_results": {"notes": ["Within 1.5 eV of the Fermi level the density of states, per eV and atom and averaged over about 0.1 eV, is highest (1.64) at the upper end of that range. Within 1.5 eV of the Fermi level it is lowest (0.55) at −0.55 eV."]}, "run_times": {"this_property": ["Our DFT code, r²SCAN single point with density of states (10 atoms, 196 k-points, 1,352-point k-mesh for the density of states): 41 s on 16 vCPUs (AMD EPYC)."]}}